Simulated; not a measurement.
{"step": "Rh(CH2CHCCH2)(Cp)* → Rh(Cp)* + CH2CHCCH2*", "abbreviations": {"Cp": "cyclopentadienyl, C5H5"}, "face": "Rh(211)", "about": "Part of a network of reactions for the thermal atomic layer deposition of Rh on itself. The slab was cut from the crystal at rev-vdW-DF2's lattice (a = 3.811 Å), and is 8.4 Å thick, with its lowest 50% of atoms held. It has (111) terraces three atoms wide, between (100) steps. In rev-vdW-DF2's tests of this slab with Cl, CO and an adatom, a finer k-mesh than the energies' moved an energy of adsorption by up to 0.02 eV (1.3%), a wider cell (where the site was the same) by 0.006 eV (0.4%), and more held layers by 0.03 eV (1.7%), where the percentages are of those energies' mean size. The clean slab has no moment in rev-vdW-DF2, but r²SCAN+rVV10 has a magnetic state that is 2 meV an atom lower, which isn't used.", "method": "Plane-wave PAW DFT in our DFT code. rev-vdW-DF2 made the structures and vibrations, from starts that learned potentials proposed, and r²SCAN+rVV10, optB88-vdW and RPBE are single points on those structures. optB88-vdW is close kin to rev-vdW-DF2, so their agreement shows little, and RPBE has no dispersion, so it binds large fragments too weakly. A star marks what is adsorbed. Each fragment is alone in its cell on a clean face, where a film that grows is crowded and rough. Energies are electronic, with no zero-point energy unless they say so. The slab is Rh120, with its lowest 60 atoms held, in a cell of 1.78 nm² by 25 Å, with a dipole correction. Its k-mesh is 2×2 shifted for structures and 2×2 shifted for energies, which are extrapolated from a Gaussian smearing of 0.2 eV. Each energy had a search for lower electronic states. rev-vdW-DF2's also tested for a magnet, and the other methods have spin only where it found one. Wavenumbers are with the slab held still, so by the reduced mass the stretch of a bond to one of its atoms is too low, by up to about half where that atom is much the lighter. Reactants and products are each at their lowest found, and apart, from runs that aren't among those timed here. Atoms count as bonded within 1.22 times the sum of their covalent radii plus 0.1 Å, and hollows of different stacking aren't told apart.", "search": "The learned potential PET-MAD began 32 scans, and refined the lowest, which it also tried at 24 other places. Another learned potential climbed from 32 copies of the lowest tops. DFT tried 3 of the lowest paths, and a lower one may exist. Moves between sites and conformers are taken to be faster than the step. One calculator jumped between all these structures, which is the likely cause of any warning on its trajectory's energy.", "known_errors": ["Against 15 barriers of small molecules on Ru, Rh, Ir and NiAl, derived from measurements (three are those of functionals that match molecular beams, one of them RPBE), the mean absolute error was 0.41 eV (46% of the mean size) in rev-vdW-DF2, 0.50 (55%) in r²SCAN+rVV10, 0.35 (39%) in optB88-vdW and 0.16 (18%) in RPBE. On average rev-vdW-DF2 put the 7 from the gas 0.56 eV (77%) too low, the 5 splittings on the surface 0.29 eV (31%) too low and the 3 recombinations 0.28 eV (22%) too high. In rev-vdW-DF2, 29 differences between them of over 0.2 eV (0.87 on average) were 58% off, and 86% had the right sign. So rev-vdW-DF2 missed our pass mark (0.2 eV and 25%, with differences under 50% off and 85% right in sign). RPBE met it. Trends between faces are barely tested. No measured case had a halogen, a precursor or a large ligand, or was on Mo or a silicide.", "In all 26 whole reactions that were checked against tabulated enthalpies (of metal halides, carbonyls and RuO₄), all four methods put the way from the gaseous precursor to the film too far uphill, by a mean 1.6 to 1.9 eV a molecule (47% to 57% of the mean size). Their spread doesn't show this error, and how it's shared among the steps is unknown.", "A random 162 steps were searched again on PET-MAD alone, about three times as hard and from another seed. In rev-vdW-DF2 its top was over 0.1 eV lower (about 14% of a typical barrier) in 24, and that much higher in 11. Only 10 of the lower ones were converged saddles that lead to the products, and those were at most 0.5 eV lower.", "As a test of the program alone, VASP made r²SCAN+rVV10 single points on the same structures for 1099 steps of smaller fragments without spin. Its barriers differed from our DFT code's by a mean 0.004 eV (0.6% of their mean size), and by at most 0.03."], "outcome": "The top is a saddle that was converged on DFT's forces, with a negative curvature along its mode. DFT relaxations from its two sides gave the structures before and after it. Those could stop at 0.05 eV/Å, so either may be a shelf and no true minimum.", "top_above_the_reactants_eV": {"rev-vdW-DF2": 0.06, "r²SCAN+rVV10": 0.07, "optB88-vdW": 0.03, "RPBE": 0.05, "range": "0.04 eV, of values near zero (0.04 eV without RPBE)"}, "reaction_energy_eV": {"rev-vdW-DF2": -0.17, "r²SCAN+rVV10": -0.21, "optB88-vdW": -0.19, "RPBE": -0.14, "range": "0.07 eV, 39% of their mean size (0.04 eV without RPBE)", "signs": "agree"}, "rates": {"about": "By transition-state theory, at kT/h over the highest in free energy of the top and the two sides, with no tunnelling, diffusion or count of equivalent paths. Where two fragments meet, a constant is per site, and is to be multiplied by both coverages. The adsorbate's atoms vibrate harmonically on a rigid slab, with imaginary modes and those under 50 cm⁻¹ raised to that, which understates the entropy of what is loosely bound.", "°C": [200, 300, 400], "forward": {"rev-vdW-DF2_zero_point_change_to_the_top_eV": -0.01, "rev-vdW-DF2_prefactor_over_the_top_at_300_°C_per_s": "4.6e+12", "log10_rate_constant_per_s": {"rev-vdW-DF2": [12.1, 12.2, 12.3], "r²SCAN+rVV10": [12.0, 12.1, 12.2], "optB88-vdW": [12.4, 12.5, 12.5], "RPBE": [12.2, 12.3, 12.4], "range": [0.4, 0.4, 0.3], "range_without_RPBE": [0.4, 0.4, 0.3]}}, "backward": {"rev-vdW-DF2_zero_point_change_to_the_top_eV": 0.0, "rev-vdW-DF2_prefactor_over_the_top_at_300_°C_per_s": "7.5e+12", "log10_rate_constant_per_s": {"rev-vdW-DF2": [10.4, 10.9, 11.2], "r²SCAN+rVV10": [9.9, 10.5, 10.8], "optB88-vdW": [10.6, 11.0, 11.3], "RPBE": [10.8, 11.2, 11.5], "range": [0.9, 0.7, 0.7], "range_without_RPBE": [0.7, 0.5, 0.5]}}}, "in_rev-vdW-DF2": {"apart": {"Rh(CH2CHCCH2)(Cp)*": "Rh to 5 Rh; C to 1 Rh (×5); C to 2 Rh (×2); H to 1 Rh", "Rh(Cp)*": "Rh to 5 Rh; C to 1 Rh (×4)", "CH2CHCCH2*": "C to 1 Rh (×3); C to 2 Rh"}, "along_the_path": {"before": {"eV_against_the_top_on_the_structures_mesh": -0.03, "parting_Rh1–C5_Å": 2.23, "bonded": "Rh to 5 Rh; C to 1 Rh (×8)"}, "top": {"eV_against_the_top_on_the_structures_mesh": 0.0, "parting_Rh1–C5_Å": 2.59, "bonded": "Rh to 5 Rh; C to 1 Rh (×7); C to 2 Rh"}, "after": {"eV_against_the_top_on_the_structures_mesh": -0.03, "parting_Rh1–C5_Å": 2.97, "bonded": "Rh to 5 Rh; C to 1 Rh (×7); C to 2 Rh"}}, "at_the_top": {"bonds_to_the_slab_Å": {"Rh1–Rh(s)": [2.56, 2.57, 2.58, 2.68, 2.69], "C2–Rh(s)": [2.14], "C5–Rh(s)": [2.05, 2.52], "C6–Rh(s)": [2.21], "C8–Rh(s)": [2.12], "C11–Rh(s)": [2.24], "C13–Rh(s)": [2.19], "C15–Rh(s)": [2.19], "C17–Rh(s)": [2.25]}, "own_bonds_Å": {"C2–C5": 1.45, "C5–C6": 1.44, "C6–C8": 1.47, "C11–C13": 1.44, "C13–C15": 1.48, "C15–C17": 1.44, "Rh1–C19": 2.11, "C11–C19": 1.47, "C17–C19": 1.47}, "bader_charge_e": -0.39, "bader_charges_e": {"Rh1": 0.16, "C2": -0.12, "C5": -0.21, "C6": -0.09, "C8": -0.11, "C11": -0.09, "C13": -0.09, "C15": -0.09, "C17": -0.09, "C19": -0.11}, "work_function_eV": {"clean": 5.14, "with_it": 4.44}, "d_band_centre_of_the_bonded_atoms_when_clean_eV": -1.74, "largest_move_of_a_slab_atom_Å": 0.17, "wavenumbers_cm-1": "31i 85 99 112 129 134 143 167 181 263 311 328 333 375 388 423 469 499 574 596 615 634 735 761 764 768 771 775 864 872 874 896 927 943 945 984 998 1020 1035 1083 1108 1186 1225 1267 1286 1339 1343 1361 1384 1390 2909 2924 2928 3013 3013 3042 3086 3095 3107 3112", "structure_Å": "Rh1 0.00 0.00 0.75; C2 2.91 1.64 1.85; H3 2.12 2.39 1.97; H4 3.62 1.63 2.69; C5 2.50 0.35 1.34; C6 3.12 -0.88 1.76; H7 3.83 -0.82 2.60; C8 2.51 -2.17 1.46; H9 2.96 -3.02 1.99; H10 1.40 -2.20 1.51; C11 -1.61 -1.54 2.37; H12 -1.18 -2.47 2.76; C13 -2.99 -1.37 2.01; H14 -3.77 -2.13 2.16; C15 -3.28 0.07 2.01; H16 -4.29 0.47 2.16; C17 -2.08 0.76 2.37; H18 -2.03 1.79 2.75; C19 -1.01 -0.22 2.59; H20 -0.21 -0.06 3.31; Rh(s) -0.25 1.35 -1.41; Rh(s) 0.30 -1.36 -1.41; Rh(s) 2.11 0.42 -0.67; Rh(s) -2.46 0.89 0.16; Rh(s) -1.90 -1.81 0.17; Rh(s) 3.95 2.19 0.08; Rh(s) 4.50 -0.49 0.07; Rh(s) 2.72 -2.28 -0.64"}}, "notes": ["Whatever has over nine atoms other than H is in a wider cell than the rest. Each energy is taken against its own cell's clean slab."], "notes_on_the_results": {"doubts": ["Rh(Cp)* has a ring that lies on the slab, and holds its Rh by only one carbon, so it's well on the way to splitting."]}, "run_times": ["a search for a fragment's poses with the learned potential PET-MAD (140 atoms): 1,206 s on 16 vCPUs (AMD EPYC).", "a search for a step's saddles with the learned potential PET-MAD (140 atoms): 1,777 s on 16 vCPUs (AMD EPYC).", "rev-vdW-DF2 search for a saddle and its ends in our DFT code, with the learned potential PET-MAD choosing the steps, 2 runs (140 atoms): 1,123 to 1,522 s each on 16 vCPUs (AMD EPYC).", "rev-vdW-DF2 relaxation of a slab in our DFT code (120 atoms): 124 s on 16 vCPUs (AMD EPYC).", "rev-vdW-DF2 single point on a slab in our DFT code, with a search for lower electronic states, 3 runs (120 to 140 atoms): 351 to 678 s each on 16 vCPUs (AMD EPYC, Intel Xeon).", "r²SCAN+rVV10 single point on a slab in our DFT code, with a search for lower electronic states, 2 runs (120 to 140 atoms): 295 to 296 s each on 16 vCPUs (AMD EPYC).", "optB88-vdW single point on a slab in our DFT code, with a search for lower electronic states, 2 runs (120 to 140 atoms): 85 to 126 s each on 16 vCPUs (AMD EPYC).", "RPBE single point on a slab in our DFT code, with a search for lower electronic states, 2 runs (120 to 140 atoms): 95 to 174 s each on 16 vCPUs (Intel Xeon).", "searches for saddles and their ends with a learned potential, and not DFT (140 atoms): 35 s on one shared H100.", "rev-vdW-DF2 force constants of an adsorbate by finite differences in our DFT code, 4 runs (140 atoms): 1,780 to 5,793 s each on 16 vCPUs (AMD EPYC, Intel Xeon)."]}